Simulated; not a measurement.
{"material": "amorphous Fe₇₄B₂₆", "nominal_atomic_percent": {"B": 26.0, "Fe": 74.0}, "how_its_cells_were_made": "The learned potential PET-OMat-S 1.0 cooled 4 melts of about 100 atoms (starting temperature 2400 to 2500 K) at 67 to 69 K/ps, with its pressure corrected to DFT's, to 45% of their starting temperature, and then to 300 K in a few ps. VASP, in r²SCAN at one k-point, with collinear spin from a ferromagnetic start, then relaxed each glass's atoms and volume at 0 K. So fast a quench leaves more disorder than a real glass has, and the composition may really crystallise or unmix.", "cell": "Number 1 of 4. One cell's values scatter about the glass's.", "atoms_in_the_cell": {"B": 26, "Fe": 74}, "structure": {"method": "A learned potential's quench, relaxed in r²SCAN by VASP.", "cubic_cell_side_angstrom": 10.049, "positions_angstrom": {"B": [[5.17, 7.2, 0.78], [1.7, 2.86, 6.94], [4.74, 0.45, 0.53], [7.72, 6.53, 3.15], [6.19, 6.99, 9.36], [6.97, 1.44, 6.52], [0.37, 0.4, 5.7], [0.77, 10.02, 9.48], [4.19, 10.02, 4.2], [0.2, 8.25, 9.23], [7.84, 1.68, 3.89], [6.45, 3.31, 1.23], [6.55, 2.99, 9.61], [3.47, 5.92, 3.19], [0.61, 3.03, 2.68], [1.02, 6.31, 1.42], [3.11, 2.11, 6.16], [6.6, 9.75, 6.33], [7.39, 8.99, 1.6], [1.65, 1.58, 3.09], [3.19, 4.55, 4.23], [3.54, 5.22, 8.11], [4.04, 8.17, 7.06], [8.2, 5.14, 4.14], [6.49, 4.56, 6.51], [0.49, 3.97, 6.33]], "Fe": [[4.14, 9.71, 8.59], [1.77, 3.08, 4.73], [1.05, 2.29, 9.0], [3.73, 8.71, 0.7], [9.76, 9.6, 7.66], [1.34, 8.51, 1.08], [7.99, 8.0, 6.34], [8.41, 0.22, 5.36], [7.42, 3.11, 7.73], [5.43, 6.7, 2.87], [3.23, 6.41, 1.32], [3.11, 4.43, 10.0], [9.43, 4.22, 8.36], [1.33, 5.64, 5.34], [3.48, 8.32, 3.08], [1.73, 6.57, 9.48], [7.48, 3.2, 5.11], [6.83, 1.08, 0.77], [7.93, 4.46, 0.22], [9.32, 6.89, 4.54], [2.62, 0.72, 9.98], [8.12, 7.92, 8.82], [1.81, 4.76, 2.67], [6.14, 0.8, 4.64], [0.44, 1.14, 1.32], [5.12, 6.19, 6.92], [6.12, 8.97, 10.03], [2.37, 2.73, 1.49], [4.67, 2.51, 0.48], [5.52, 5.16, 0.46], [9.36, 5.37, 2.31], [7.44, 8.47, 3.77], [6.76, 6.23, 5.1], [10.02, 6.83, 7.56], [5.99, 8.33, 7.65], [4.02, 2.28, 4.19], [5.31, 4.18, 8.34], [2.25, 0.65, 4.84], [3.29, 0.61, 2.32], [3.41, 2.58, 8.25], [2.54, 6.7, 7.03], [3.38, 4.25, 6.27], [0.62, 8.34, 5.8], [0.68, 9.45, 3.54], [5.56, 9.64, 2.49], [9.81, 4.09, 4.33], [7.63, 0.26, 8.11], [4.34, 0.37, 6.35], [8.78, 1.97, 9.6], [9.89, 1.63, 4.04], [6.85, 4.72, 2.67], [9.26, 7.94, 2.22], [1.85, 0.72, 7.27], [5.66, 1.44, 8.51], [5.4, 8.43, 5.12], [1.45, 7.1, 3.36], [7.34, 5.8, 8.1], [8.38, 0.37, 2.58], [3.94, 6.48, 4.98], [8.92, 9.53, 0.27], [8.69, 5.05, 6.25], [1.61, 4.63, 8.05], [8.53, 2.87, 2.2], [4.14, 7.05, 8.99], [9.47, 2.12, 6.76], [6.11, 2.3, 2.92], [0.43, 3.99, 0.62], [5.32, 4.44, 4.61], [9.48, 6.35, 10.03], [7.31, 6.95, 1.13], [2.88, 8.53, 5.37], [4.36, 4.09, 2.3], [2.05, 8.66, 8.32], [5.28, 2.68, 6.33]]}}, "density": {"method": "The volume that VASP's r²SCAN gave after the learned potential's quench.", "known_error": "Against 31 measured amorphous metals it was 3% high on average, and its root-mean-square error in a change was 9%.", "g_per_cm3": 7.22}}